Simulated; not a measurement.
{"formula": "ScPtGe", "space_group": "Pnma", "property": "electron–phonon coupling and superconductivity", "method": {"name": "Harmonic phonons and their coupling to the electrons by linear response in r²SCAN, without spin–orbit coupling, and then the isotropic Eliashberg equations, with an assumed μ* of 0.13, the conventional value (arXiv:cond-mat/9604124), which we take at the phonons' root mean square energy", "program": "dft", "known_error": "In our tests on 39 superconductors it gave 0.3 to 5.5 times the measured transition temperature, and typically 1.3 times, on 20 its λ was typically 1.5 times the value inferred from experiment, and a few metals that hardly superconduct, or don't, got transitions of up to 12 K."}, "notes": ["The mesh of phonons stands for a supercell 11 Å wide. The electrons' smearing of 0.4 eV, with which the phonons were calculated, can hide a weak charge-density wave. For the sums over the Fermi surface, the phonons and their coupling were interpolated onto a much denser mesh.", "With an eighth of the points on the mesh for the Fermi surface, λ comes out within 1%, and the transition within 0.1 K. The full mesh's density of states is within 3% of the converged one. The phonons' own mesh wasn't refined. At q = (0, 0, 0.5), q = (0, 0.5, 0.5), q = (0.5, 0, 0.5) and q = (0.5, 0.5, 0.5) in the reciprocal axes of the cell that is given, where a distortion would double the primitive cell, the phonons are merely interpolated, so an instability there could be missed.", "Spin–orbit coupling is left out, which may matter with Pt.", "Our own script gets the gap at 0 K, which is Δ and not 2Δ, from the isotropic transition by Mitrović's fit, the coherence length from that gap, and the penetration depth from λ and the plasma energy, as means over directions for a crystal without defects."], "caution": "Some of these results are doubtful; see the notes after them.", "values": {"electron_phonon_coupling_lambda": 0.46, "lambda_by_the_element_that_moves": {"Sc": 0.12, "Pt": 0.22, "Ge": 0.12}, "three_lowest_branches_share_of_lambda_percent": 20, "most_strongly_coupled_share_of_the_zone_that_gives_half_of_lambda_percent": 44, "superconducting_temperature_K": 0.59, "superconducting_temperature_at_other_mu_star_K": {"0.10": 1.1, "0.16": 0.26}, "superconducting_temperature_anisotropic_K": 0.65, "superconducting_temperature_by_mcmillans_formula_K": 0.69, "superconducting_temperature_by_allen_and_dynes_formula_K": 0.7, "superconducting_gap_meV": 0.09, "london_penetration_depth_nm": 60, "coherence_length_nm": 870, "sommerfeld_coefficient_with_phonon_enhancement_mJ_per_K2_per_mol_of_formula_units": 3.7, "states_of_both_spins_at_fermi_level_per_eV_per_atom": 0.36, "plasma_energy_eV": 4.0, "root_mean_square_fermi_speed_1e6_m_per_s": 0.54, "coupling_weighted_logarithmic_mean_phonon_energy_meV": 13, "coupling_weighted_root_mean_square_phonon_energy_meV": 16, "lambda_times_mean_square_phonon_energy_meV2": 120, "phonon_energy_below_which_half_of_lambda_lies_meV": 13, "highest_phonon_energy_meV": 34}, "structure": {"cell": {"a": 6.64, "b": 4.219, "c": 7.435}, "sites": [["Sc", "4c", 0.0016, 0.25, 0.2038], ["Pt", "4c", 0.2943, 0.25, 0.9167], ["Ge", "4c", 0.1943, 0.25, 0.5927]], "relaxed_in": "r²SCAN", "starting_structure": "a calculated one from the Materials Project"}, "ground_state": {"method": "r²SCAN", "program": "dft", "energy_above_hull_meV_per_atom": 0, "magnetic_order": "none"}, "notes_on_the_results": {"notes": ["The anisotropic transition temperature is from equations that let the gap vary over the Fermi surface, and follow the density of states away from the Fermi level. At a quarter of that temperature, the middle 90% of the states at the Fermi level have gaps of 0.068 to 0.117 meV, a spread of 51% of their mean. With a transition under 1 K, that spread is unsure, and isn't among the values.", "The remaining notes are on the crystal's structure and ground state.", "Learned potentials relaxed some other structures of this formula and put them higher, and DFT didn't calculate them, so one may still be lower."]}, "run_times": {"this_property": ["r²SCAN single point (12 atoms, 54 k-points): 11 s on 4 vCPUs (Intel Xeon).", "r²SCAN single point (12 atoms, 432 k-points): 17 s on 16 vCPUs (Intel Xeon).", "r²SCAN relaxation (12 atoms, 200 k-points, 3 steps): 15 s on 16 vCPUs (Intel Xeon).", "r²SCAN DFPT electron–phonon coupling with its ground state, Boltzmann resistivity and Eliashberg equations (12 atoms, 216 k-points, 8-point q-mesh, 4,096-point fine k- and q-mesh): 61 min on 60 vCPUs (Intel Xeon).", "Together these used 61 vCPU-hours."]}}